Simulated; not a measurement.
{"formula": "PaPuGa6", "space_group": "P-6m2", "property": "Bader charges", "method": {"name": "r²SCAN, with Bader's analysis of the density", "program": "our DFT code", "known_error": "In our tests on over 100 crystals, our DFT code's and VASP's mean charges of an element differed by 0.01 e in the median, and by about 0.3 e at most, in perchlorates, where our DFT code's match a calculation with all the electrons."}, "notes": ["A Bader charge is not an oxidation state: in a salt it's usually smaller, and in an alloy it also counts how the atoms share the space.", "Our own script averages the atoms' charges, and gives any maximum of the density on a bond between two like atoms of a non-metal or metalloid to those atoms.", "Electrons between the atoms, as in an electride, count as an atom's unless the density has a maximum there.", "The values leave out spin–orbit coupling.", "The remaining notes are on the crystal's structure and ground state.", "Few compounds of Pa have been made, so a missing competing phase is likelier than usual.", "A partly filled 5f shell has several states in r²SCAN, and a calculation can end in one that is up to 0.1 eV per atom above the lowest, with another gap and another ranking of the magnetic orders. In our tests, r²SCAN's volumes for metals with moments on uranium, plutonium or americium ran from 6% too small to 15% too large.", "DFT can miss strong correlation in the 5f bands of protactinium and plutonium, so the real states at the Fermi level may be quite different.", "r²SCAN can give a metal moments that are too large, or that the real one lacks, and can choose the wrong order."], "caution": "The crystal's structure or ground state is in some doubt; see the notes after the results.", "structure": {"cell": {"a": 6.31, "c": 4.479}, "sites": [["Pa", "1a", 0, 0, 0], ["Pu", "1d", "1/3", "2/3", 0.5], ["Ga", "3j", 0.518, 0.482, 0], ["Ga", "3k", 0.811, 0.189, 0.5]], "relaxed_in": "r²SCAN", "starting_structure": "a calculated one from the Open Quantum Materials Database"}, "values": {"mean_charges_e": {"Pa": 1.44, "Pu": 1.17, "Ga": -0.43}, "mean_basin_volumes_Å3": {"Pa": 22.7, "Pu": 21.4, "Ga": 18.4}}, "ground_state": {"method": "r²SCAN", "program": "our DFT code", "energy_above_hull_meV_per_atom": 0, "magnetic_order": "ferrimagnetic"}, "notes_on_the_results": {"notes": ["The remaining notes are on the crystal's structure and ground state.", "The ground state's moments on protactinium and plutonium are the spins alone, without the orbital moments that spin–orbit coupling brings. The real moments on protactinium and plutonium, and their order, may be quite different, and in many such metals they vanish.", "Spin–orbit coupling takes the ground state's density of states at the Fermi level from 0.56 to 0.83 per eV per atom. So large a change may come from a sharp peak, and is then unreliable."]}, "run_times": {"this_property": ["Our DFT code, r²SCAN single point with Bader charges (8 atoms, 704 k-points, spin-polarised): 75 s on 4 vCPUs (AMD EPYC)."]}}